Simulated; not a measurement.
{"formula": "BaMg(CO3)2", "space_group": "R-3c", "property": "point defect", "of": {"defect": "interstitial Ba"}, "method": {"name": "DD-RSH-CAM supercell at one k-point, with the atoms held where r²SCAN left them after a search in PBEsol, and corrected for its size", "program": "VASP 6.6.1, with our DFT code for the band gap and the permittivities, and pydefect 0.10.1 for the correction"}, "notes": ["Charges from +2 to 0 were calculated, in a supercell of 80 atoms whose images lie 10.0 Å apart. There, at one mean-value k-point, away from Γ, VASP relaxed seven defect structures with PBEsol, and then, with r²SCAN, the best at each charge that the defect held. A relaxation stops, often at its first step in the second functional, once it is predicted to gain under 4 meV more in the first or 8 meV in the second, and that gain is counted. One that runs out of steps may have up to 50 meV left. The size correction (after Kumagai and Oba) uses a static permittivity of 8.6 to 13.8 by axis.", "Only its likeliest places were calculated, so a lower one may have been missed. Only the nearest neighbours are listed, so longer bonds may be left out.", "In our tests on nine oxides of Zn, Cd or main-group metals, DD-RSH-CAM's gap was always wider than the measured one, by 0.7 eV on average. So this gap may be too wide, and levels may lie nearer one edge or both than is given.", "The remaining notes are on the crystal's structure and ground state.", "The gap in r²SCAN is typically 20 to 30% too narrow, by our tests."], "caution": "Some of these results are doubtful; see the notes after them.", "values": {"host_band_gap_eV": 9.07, "stable_charges": [2, 1, 0], "further_charges_may_be_stable": true, "transition_levels": [{"charges": "+2/+1", "above_valence_band_eV": 6.29, "below_conduction_band_eV": 2.77}, {"charges": "+1/0", "above_valence_band_eV": 6.74, "below_conduction_band_eV": 2.33}]}, "structure": {"cell": {"a": 5.025, "c": 33.491}, "sites": [["Ba", "6a", 0, 0, 0.25], ["Mg", "6b", 0, 0, 0], ["C", "12c", 0, 0, 0.1306], ["O", "36f", 0.0418, 0.482, 0.2962]], "relaxed_in": "r²SCAN", "starting_structure": "a calculated one from the Materials Project"}, "ground_state": {"method": "r²SCAN", "program": "our DFT code", "energy_above_hull_meV_per_atom": 1, "magnetic_order": "none"}, "notes_on_the_results": {"notes": ["VASP then ran DD-RSH-CAM on three of the defect's structures and on the perfect cell, with the atoms held. Those are the states that were stable in r²SCAN or might become so, and the hybrid hasn't tested any other charge. The valence-band top is the perfect cell's highest level, moved by r²SCAN's step from its k-point to the true top, and the gap of 9.1 eV is DD-RSH-CAM's by our DFT code. DD-RSH-CAM's share of exact exchange falls from 100% at short range to 37% at long range, which is the inverse of the crystal's electronic permittivity, and is half way between at 0.3 Å.", "As the Fermi level rises through the gap, the defect's charge goes from +2 to +1, then 0. (+2/+1) lies 6.29 eV above the valence-band top and 2.77 eV below the conduction-band bottom. (+1/0) lies 6.74 eV above the valence-band top and 2.33 eV below the conduction-band bottom. No negative state was found to be stable in the gap.", "Counting from the valence-band top, the study from r²SCAN's energies, in HSE06's gap of 6.3 eV, has (+2/+1) at 4.07 eV; (+1/0) at 4.50 eV. That puts (+2/+1) 2.21 eV and (+1/0) 1.77 eV below HSE06's conduction-band bottom.", "At a charge of +2, it has 9 O at 2.56 to 2.95 Å and 4 C at 2.65 to 3.03 Å, and one Ba atom has moved 1.6 Å away from it. At a charge of +1, with one unpaired electron and 56% of the atoms' spin on one C, it has 9 O at 2.57 to 2.67 Å and 4 C at 2.61 to 3.01 Å, and one Ba atom has moved 1.2 Å away from it. At a charge of 0, it has 9 O at 2.54 to 2.71 Å and 4 C at 2.69 to 3.03 Å, and one Ba atom has moved 1.2 Å away from it.", "No run was made at a negative charge, since the search stops where PBEsol shows no level of the defect's own for more electrons, so such a state isn't ruled out."], "on_the_method": {"known_error": "This sort of defect wasn't checked systematically, but donors' levels deeper than 0.1 eV were 0.4 eV from measured ones on average, and anion vacancies' 0.2 eV."}}, "run_times": {"this_property": ["Our DFT code, r²SCAN DFPT permittivity and Born charges with their ground state (20 atoms, 49 k-points, further k-points of its own for the field's response): 14 s on 16 vCPUs (AMD EPYC).", "Our DFT code, RPA@r²SCAN dielectric matrix at one q-point with its ground state (20 atoms, 4 k-points, 1,018 empty bands, 150 eV screening cutoff): 15 s on 16 vCPUs (AMD EPYC).", "Our DFT code, DD-RSH-CAM single point (20 atoms, 25 k-points): 30 s on 16 vCPUs (AMD EPYC).", "Our DFT code, r²SCAN single point (20 atoms, 49 k-points): 8 s on 4 vCPUs (AMD EPYC).", "Our DFT code, HSE06 single point (20 atoms, 25 k-points): 23 s on 16 vCPUs (AMD EPYC).", "Our DFT code, r²SCAN single point with band energies (20 atoms, 100 k-points, bands at 4 k-points): 11 s on 4 vCPUs (AMD EPYC).", "Our DFT code, r²SCAN DFPT Γ-point phonons, permittivity and Born charges with their ground state (20 atoms, 49 k-points, further k-points of its own for the field's response): 29 s on 16 vCPUs (AMD EPYC).", "pydefect, finite-size charge corrections, 9 runs: 2 to 3 s each on 4 vCPUs, summing to 21 s.", "Its runs, timed or not, include those on the perfect crystal, and the semilocal search for the defect's structures."]}}